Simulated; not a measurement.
{"formula": "Ba2In3Sn4", "space_group": "Cmce", "property": "relaxed structure and formation energy", "method": {"name": "r²SCAN", "program": "dft", "known_error": "On alloys and other crystals with few anions or none in our tests, it missed measured formation enthalpies by 0.05 eV per atom and volumes by 1.5% on average. Its competing phases and elements may have used any of our builds. Put on one zero, their energies agreed within 0.13 meV per atom in nine of ten, but about one magnetic run in fifty ended in another state."}, "notes": ["A learned potential took the relaxation's first steps, and DFT finished it. No distortion of lower symmetry was looked for, except any that an order of spins or orbitals brings, so the crystal may be unstable against one.", "The values with spin–orbit coupling rest on a further run, with no atom moved. All the others leave it out.", "The hull is built from a list of measured and predicted phases of these elements, in the same method. Most of those were relaxed by a learned potential and then loosely by DFT, which in a few left the potential's cell as it was.", "The states at the Fermi level are averaged over about 0.1 eV.", "A label such as In1 counts that element's sites, in the structure's order.", "The formation energy is relative to bcc Ba, tetragonal In and grey Sn.", "Our list of phases has no other structure of this formula, so none was compared.", "r²SCAN puts grey tin, the reference for Sn, about 0.1 eV per atom too far below white tin, the metal (against the real difference in Mehl et al., arXiv:2010.07168). So a metal's formation energy can be about 0.1 eV too high for each Sn atom, as our fit to measured intermetallics also finds, with a wide scatter. That changes its energy above the hull only where elemental Sn is a competing phase."], "structure": {"cell": {"a": 6.885, "b": 17.483, "c": 9.163}, "sites": [["Ba", "8f", 0, 0.1132, 0.4169], ["In", "4a", 0, 0, 0], ["In", "8e", 0.25, 0.2795, 0.25], ["Sn", "8e", 0.25, 0.4458, 0.25], ["Sn", "8f", 0, 0.1849, 0.0429]], "relaxed_in": "r²SCAN", "before_relaxation": {"source": "a calculated one from the Alexandria database", "space_group": "Cmce", "cell": {"a": 6.859, "b": 17.698, "c": 9.247}, "sites": [["Ba", "8f", 0, 0.1134, 0.4165], ["In", "4a", 0, 0, 0], ["In", "8e", 0.25, 0.2777, 0.25], ["Sn", "8e", 0.25, 0.4447, 0.25], ["Sn", "8f", 0, 0.1827, 0.0378]]}}, "values": {"formation_energy_eV_per_atom": -0.461, "energy_above_hull_meV_per_atom": 42, "cohesive_energy_eV_per_atom": 3.16, "band_gap_eV": 0.0, "states_at_fermi_level_per_eV_per_atom": 0.42, "unenhanced_sommerfeld_coefficient_mJ_per_K2_per_mol_of_atoms": 0.98, "density_g_per_cm3": 6.59, "volume_Å3_per_atom": 30.64, "magnetic_order": "none", "formation_energy_with_spin_orbit_eV_per_atom": -0.464, "band_gap_with_spin_orbit_eV": 0.0, "states_at_fermi_level_with_spin_orbit_per_eV_per_atom": 0.41, "dimensions_of_bonding": 3, "is_polar": false, "nearest_neighbours_Å": {"In–Sn": 2.91, "Ba–Sn": 3.65}, "neighbours": {"Ba": "8 Sn at 3.65 to 3.72 Å, 6 In (2 at 3.71, 2 at 3.98 and 2 at 4.04 Å) and 1 Ba at 4.24 Å", "In1": "6 Sn (4 at 3.02 and 2 at 3.26 Å) and 4 Ba at 4.04 Å", "In2": "5 Sn (1 at 2.91, 2 at 3.05 and 2 at 3.25 Å), 2 In at 3.44 Å and 4 Ba (2 at 3.71 and 2 at 3.98 Å)", "Sn1": "3 In (1 at 2.91 and 2 at 3.02 Å), 2 Sn at 3.44 Å and 4 Ba (2 at 3.65 and 2 at 3.72 Å)", "Sn2": "5 In (2 at 3.05, 2 at 3.25 and 1 at 3.26 Å) and 4 Ba (1 at 3.65, 2 at 3.68 and 1 at 3.71 Å)"}, "lowest_mixture_of_other_formulas": [{"formula": "BaIn4", "space_group": "I4/mmm", "share_of_atoms": 0.417, "formation_energy_eV_per_atom": -0.513, "structure_is_from": "the Materials Project"}, {"formula": "BaSn2", "space_group": "P-3m1", "share_of_atoms": 0.417, "formation_energy_eV_per_atom": -0.696, "structure_is_from": "the Materials Project"}, {"formula": "Sn", "share_of_atoms": 0.167}], "energy_above_that_mixture_meV_per_atom": 42}, "notes_on_the_results": {"notes": ["The relaxed crystal is itself among the listed phases, one from Alexandria.", "No moments survive from a start with parallel spins."]}, "run_times": {"relaxation_and_ground_state": ["The learned potential PET-MAD, first guess at the structure, which DFT may not use (18 atoms): 13 s on 4 vCPUs (AMD EPYC).", "r²SCAN single point, 2 runs (18 atoms): 31 s (72 k-points, light settings) and 51 s (24 k-points, spin-polarised) on 4 vCPUs (Intel Xeon).", "r²SCAN single point, 2 runs (18 atoms): 9 s (72 k-points, spin-polarised, light settings) and 13 s (160 k-points) on 16 vCPUs (AMD EPYC).", "r²SCAN relaxation, 2 runs (18 atoms): 12 s (80 k-points, 5 steps) and 18 s (160 k-points, 4 steps) on 16 vCPUs (AMD EPYC).", "r²SCAN single point with band energies (18 atoms, 96 k-points, bands at 83 k-points): 18 s on 16 vCPUs (AMD EPYC).", "r²SCAN single point with density of states (18 atoms, 48 k-points, 384-point k-mesh for the density of states): 18 s on 16 vCPUs (AMD EPYC).", "r²SCAN+SOC single point with density of states (18 atoms, 48 k-points, 384-point k-mesh for the density of states): 48 s on 16 vCPUs (AMD EPYC).", "Together these used 43 vCPU-minutes."]}}